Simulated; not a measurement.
{"formula": "C4H2OS4", "space_group": "P2_1/c", "property": "electric field gradients and quadrupole couplings", "method": {"name": "r²SCAN+rVV10", "program": "dft", "known_error": "In our tests on 74 crystals, 83 quadrupole couplings of various elements lay typically 10% from the measured ones, and within 25% four times in five, though small ones can be far off."}, "notes": ["The gradients are for atoms at rest. Vzz is the tensor's principal value of largest size. A coupling is the size of eQVzz/h, for the isotope's tabulated quadrupole moment Q (Stone, IAEA, INDC(NDS)-0833, 2021). A site's number counts its element's sites in the structure's order.", "Our tests had no ²H. Where water or a CH₃, NH₃ or NH₄ group turns, a measured coupling is an average, and can be far smaller.", "The remaining notes are on the crystal's structure and ground state.", "In a crystal of molecules, the gap in r²SCAN+rVV10 was typically 35 to 45% narrower than by G₀W₀ in our tests."], "caution": "Some of these results are doubtful; see the notes after them.", "values": {"sites": {"C1": {"Vzz_1e21_V_per_m2": -2.43, "asymmetry": 0.62}, "C2": {"Vzz_1e21_V_per_m2": 1.79, "asymmetry": 0.34}, "C3": {"Vzz_1e21_V_per_m2": 1.47, "asymmetry": 0.25}, "C4": {"Vzz_1e21_V_per_m2": 3.17, "asymmetry": 0.9}, "H1": {"Vzz_1e21_V_per_m2": 2.74, "asymmetry": 0.01, "isotope": "2H", "quadrupole_coupling_size_MHz": 0.189, "highest_NQR_line_MHz": 0.142}, "H2": {"Vzz_1e21_V_per_m2": 2.73, "asymmetry": 0.03, "isotope": "2H", "quadrupole_coupling_size_MHz": 0.189, "highest_NQR_line_MHz": 0.143}, "O": {"Vzz_1e21_V_per_m2": -11.8, "asymmetry": 0.29, "Vzz_axis": "at 90° to its shortest bond (to C)", "isotope": "17O", "quadrupole_coupling_size_MHz": 7.32, "highest_NQR_line_MHz": 2.16}, "S1": {"Vzz_1e21_V_per_m2": 17.9, "asymmetry": 0.99, "isotope": "33S", "quadrupole_coupling_size_MHz": 30.0, "highest_NQR_line_MHz": 17.3}, "S2": {"Vzz_1e21_V_per_m2": 18.1, "asymmetry": 0.93, "isotope": "33S", "quadrupole_coupling_size_MHz": 30.4, "highest_NQR_line_MHz": 17.3}, "S3": {"Vzz_1e21_V_per_m2": -26.3, "asymmetry": 0.68, "isotope": "33S", "quadrupole_coupling_size_MHz": 44.2, "highest_NQR_line_MHz": 23.7}, "S4": {"Vzz_1e21_V_per_m2": -26.8, "asymmetry": 0.67, "isotope": "33S", "quadrupole_coupling_size_MHz": 44.9, "highest_NQR_line_MHz": 24.1}}}, "structure": {"cell": {"a": 7.743, "b": 3.892, "c": 21.301, "beta": 97.52}, "sites": [["C", "4e", 0.0194, 0.2326, 0.1003], ["C", "4e", 0.2233, 0.0472, 0.8428], ["C", "4e", 0.2873, 0.0435, 0.9051], ["C", "4e", 0.4493, 0.6306, 0.6526], ["H", "4e", 0.3439, 0.6991, 0.1617], ["H", "4e", 0.4111, 0.1379, 0.1557], ["O", "4e", 0.1497, 0.1224, 0.5886], ["S", "4e", 0.0157, 0.6118, 0.3215], ["S", "4e", 0.1578, 0.6231, 0.4578], ["S", "4e", 0.3593, 0.2136, 0.7904], ["S", "4e", 0.4963, 0.2125, 0.9264]], "relaxed_in": "r²SCAN+rVV10", "starting_structure": "a measured one from the Crystallography Open Database"}, "ground_state": {"method": "r²SCAN+rVV10", "program": "dft", "energy_above_hull_meV_per_atom": 284, "magnetic_order": "none"}, "notes_on_the_results": {"notes": ["By Löwdin's projections, O's p orbital along the axis of Vzz holds 1.75 electrons, and the two across it 1.48 each on average. These counts move charge from anions to cations, so they compare only between sites with like neighbours, and to about 0.03 electron. In our tests such counts followed large changes of a gradient, but not always those of about 10%.", "Where the asymmetry is near 1, Vzz's sign and axis say little.", "The remaining notes are on the crystal's structure and ground state.", "Its volume ends 5% smaller than in the measured structure from which it began. The calculation leaves out thermal and zero-point expansion."]}, "run_times": {"this_property": ["r²SCAN+rVV10 single point with electric field gradients (44 atoms, 70 k-points): 15 s on 16 vCPUs (AMD EPYC).", "r²SCAN+rVV10 single point (44 atoms, 70 k-points): 19 s on 16 vCPUs (AMD EPYC).", "Together these used 9.1 vCPU-minutes."]}}